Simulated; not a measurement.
{"formula": "Sc2MgAu4Zn", "space_group": "R-3m", "property": "electric field gradients and quadrupole couplings", "method": {"name": "r²SCAN", "program": "dft", "known_error": "These runs use's own PAW data, which differ from the ground state's."}, "notes": ["The gradients are for atoms at rest. Vzz is the tensor's principal value of largest size. A coupling is the size of eQVzz/h, for the isotope's tabulated quadrupole moment Q (Stone, IAEA, INDC(NDS)-0833, 2021). A site's number counts its element's sites in the structure's order.", "Spin–orbit coupling is left out, which can move the gradients at and beside Au. In our tests it moved some heavy elements' by next to nothing, and Bi's in Bi₂Se₃ by over half."], "caution": "Some of these results are doubtful; see the notes after them.", "values": {"sites": {"Sc": {"Vzz_1e21_V_per_m2": 0.12, "asymmetry": 0.0, "isotope": "45Sc", "quadrupole_coupling_size_MHz": 0.621, "highest_NQR_line_MHz": 0.133}, "Mg": {"Vzz_1e21_V_per_m2": -0.15, "asymmetry": 0.0, "isotope": "25Mg", "quadrupole_coupling_size_MHz": 0.729, "highest_NQR_line_MHz": 0.219}, "Au1": {"Vzz_1e21_V_per_m2": 1.18, "asymmetry": 0.0, "Vzz_axis": "along c (along its bonds to Mg and Sc)", "isotope": "197Au", "quadrupole_coupling_size_MHz": 15.6, "highest_NQR_line_MHz": 7.79}, "Au2": {"Vzz_1e21_V_per_m2": -1.29, "asymmetry": 0.0, "Vzz_axis": "along c (along its bonds to Sc and Zn)", "isotope": "197Au", "quadrupole_coupling_size_MHz": 17.1, "highest_NQR_line_MHz": 8.54}, "Zn": {"Vzz_1e21_V_per_m2": 0.33, "asymmetry": 0.0, "isotope": "67Zn", "quadrupole_coupling_size_MHz": 0.983, "highest_NQR_line_MHz": 0.295}}}, "structure": {"cell": {"a": 4.655, "c": 22.823}, "sites": [["Sc", "6c", 0, 0, 0.2478], ["Mg", "3a", 0, 0, 0], ["Au", "6c", 0, 0, 0.1242], ["Au", "6c", 0, 0, 0.3745], ["Zn", "3b", 0, 0, 0.5]], "relaxed_in": "r²SCAN", "starting_structure": "a calculated one from the Alexandria database"}, "ground_state": {"method": "r²SCAN", "program": "dft", "energy_above_hull_meV_per_atom": 24, "magnetic_order": "none"}, "notes_on_the_results": {"notes": ["At Au1, a coarser mesh of k-points changes the gradient by 10%.", "By Löwdin's projections in the DFT code, Au1's d orbitals hold 9.67 electrons, and dxy + dx²−y² − (dxz + dyz)/2 − dz² is −0.01, with z along the axis of Vzz; Au2's d orbitals hold 9.70 electrons, and dxy + dx²−y² − (dxz + dyz)/2 − dz² is +0.01, with z along the axis of Vzz. These counts move charge from anions to cations, so they compare only between sites with like neighbours, and to about 0.03 electron. A positive imbalance makes Vzz more positive, but uneven p orbitals, which aren't counted, often outweigh it.", "The gradient at Au1 and Au2 is less sure than the known error says. Those of linear gold(I) were 11 to 38% too small, and those of square-planar gold(III) up to 1.9 mm/s off, most of all where the measured one is near zero.", "At Sc, Mg and Zn, a coarser mesh of k-points may change the gradient by up to a quarter, or by 0.04 × 10²¹ V/m² where it is small."]}, "run_times": {"this_property": ["r²SCAN single point with electric field gradients (8 atoms, 2,916 k-points): 2.0 min on 4 vCPUs (Intel Xeon).", "r²SCAN single point with electric field gradients on a coarser k-mesh as a check (8 atoms, 1,372 k-points): 50 s on 4 vCPUs (Intel Xeon).", "r²SCAN single point (8 atoms, 784 k-points): 24 s on 4 vCPUs (AMD EPYC).", "Together these used 13 vCPU-minutes."]}}